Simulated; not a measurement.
{"material": "amorphous Ti₀.₆Mg₀.₄O₁.₆ on GaN", "family": "amorphous insulators on GaN and silicon carbide", "design": {"channel": "GaN", "host": "Ti", "guest": "Mg", "share": 0.4, "nitrogen": 0}, "what": "one periodic stack of amorphous Ti₀.₆Mg₀.₄O₁.₆ and GaN(0001), with two interfaces", "formula": "Ga120Mg18Ti27H18N120O81", "method": "Quenched from the melt with the learned potential PET-MAD, and partly relaxed in r²SCAN with the channel's inner planes held. The barriers use this stack's line-up, HSE06 edges for the channel, and dielectric-dependent PBE0 edges for the vibrating glass. The channel is two mirrored halves, whose backs are capped with hydrogen and face each other across a gap.", "check_against_measurements": {"summary": "Barriers for holes were compared with 18 photoemission values from three groups, mostly of simple oxides on GaN. A change of insulator within one group's values was 0.63 eV off, against 1.03 eV for predicting no change, but among the metal oxides alone it was hardly better than predicting no change. Barriers for electrons failed the same check (1.6 eV off, no better than no change), and oxynitrides, the interface's own dipole and the other properties are unchecked.", "properties": {"barrier for holes": {"bar": "missed, with an error in a change of 0.63 eV, where 0.5 was allowed and predicting no change gives 1.03", "least_change_taken_as_resolved": "0.65 eV"}}, "failed": {"barrier for electrons": "an error in a change of 1.63 eV, against a bar of 0.50 and 1.60 for predicting no change"}}, "caveats": ["The hybrid's gaps of these glasses can miss those of real films by about 2 eV either way. Silica's is 9.9 eV against a measured 8.9 (Afanas'ev and Stesmans, 2000), and MgO's barriers on GaN are 2.3 eV for holes and 0.1 for electrons, against a measured 1.2 and 2.8 (Supardan and colleagues, 2019)."], "caution": "Some of these results are doubtful; see the notes after them.", "against_photoemission": "This very pair wasn't compared. In the check's TiO₂ on GaN, the insulator's conduction edge over the channel's valence edge is 0.53 eV above one group's measured value, and the barrier for holes is 0.34 eV above one group's measured value. This design may miss by another amount.", "quench_ps": 13.8, "barriers_ev": {"electrons": 0.696, "holes": 1.332}, "r2scan_gap_at_one_k_point_ev": 2.185, "largest_force_left_ev_angstrom": 0.076, "structure_from_learned_potential": {"lattice_angstrom": [[9.567, 5.524, 0.0], [-9.567, 5.524, 0.0], [0.0, 0.0, 46.105]], "sites_fractional": [["Ga", 0.9983, 0.501, 0.6096], ["Ga", 0.1678, 0.8348, 0.6088], ["Ga", 0.9968, 0.9975, 0.6105], ["Ga", 0.1606, 0.3325, 0.6097], ["Ga", 0.3295, 0.6659, 0.6076], ["Ga", 0.3337, 0.169, 0.6075], ["Ga", 0.5021, 0.5026, 0.6093], ["Ga", 0.6617, 0.8294, 0.6088], ["Ga", 0.4956, 0.0006, 0.6075], ["Ga", 0.667, 0.3382, 0.608], ["Ga", 0.8386, 0.6694, 0.6094], ["Ga", 0.8332, 0.1701, 0.6076], ["N", 0.1637, 0.6672, 0.5945], ["N", 0.3301, 0.0007, 0.5935], ["N", 0.1623, 0.166, 0.5961], ["N", 0.331, 0.4977, 0.5951], ["N", 0.4977, 0.8331, 0.5943], ["N", 0.4998, 0.3365, 0.5943], ["N", 0.6704, 0.6677, 0.595], ["N", 0.8309, 0.9992, 0.5956], ["N", 0.6647, 0.1685, 0.5951], ["N", 0.8354, 0.5031, 0.594], ["N", 0.002, 0.8364, 0.5948], ["N", 0.9988, 0.3362, 0.5941], ["Ga", 0.1658, 0.6667, 0.5524], ["Ga", 0.3324, 0.9996, 0.5519], ["Ga", 0.1655, 0.1663, 0.553], ["Ga", 0.333, 0.4993, 0.5528], ["Ga", 0.4999, 0.8332, 0.5522], ["Ga", 0.5002, 0.3342, 0.5522], ["Ga", 0.6676, 0.6666, 0.5527], ["Ga", 0.8333, 0.9995, 0.5529], ["Ga", 0.6665, 0.1671, 0.5524], ["Ga", 0.8343, 0.501, 0.5523], ["Ga", 0.0003, 0.8338, 0.5527], ["Ga", 0.0004, 0.3344, 0.5523], ["N", 0.0, 0.5, 0.5383], ["N", 0.1667, 0.8333, 0.5383], ["N", 0.0, 0.0, 0.5383], ["N", 0.1667, 0.3333, 0.5383], ["N", 0.3333, 0.6667, 0.5383], ["N", 0.3333, 0.1667, 0.5383], ["N", 0.5, 0.5, 0.5383], ["N", 0.6667, 0.8333, 0.5383], ["N", 0.5, 0.0, 0.5383], ["N", 0.6667, 0.3333, 0.5383], ["N", 0.8333, 0.6667, 0.5383], ["N", 0.8333, 0.1667, 0.5383], ["Ga", 0.0, 0.5, 0.4959], ["Ga", 0.1667, 0.8333, 0.4959], ["Ga", 0.0, 0.0, 0.4959], ["Ga", 0.1667, 0.3333, 0.4959], ["Ga", 0.3333, 0.6667, 0.4959], ["Ga", 0.3333, 0.1667, 0.4959], ["Ga", 0.5, 0.5, 0.4959], ["Ga", 0.6667, 0.8333, 0.4959], ["Ga", 0.5, 0.0, 0.4959], ["Ga", 0.6667, 0.3333, 0.4959], ["Ga", 0.8333, 0.6667, 0.4959], ["Ga", 0.8333, 0.1667, 0.4959], ["N", 0.1667, 0.6667, 0.482], ["N", 0.3333, 1.0, 0.482], ["N", 0.1667, 0.1667, 0.482], ["N", 0.3333, 0.5, 0.482], ["N", 0.5, 0.8333, 0.482], ["N", 0.5, 0.3333, 0.482], ["N", 0.6667, 0.6667, 0.482], ["N", 0.8333, 1.0, 0.482], ["N", 0.6667, 0.1667, 0.482], ["N", 0.8333, 0.5, 0.482], ["N", 0.0, 0.8333, 0.482], ["N", 1.0, 0.3333, 0.482], ["Ga", 0.1667, 0.6667, 0.4396], ["Ga", 0.3333, 1.0, 0.4396], ["Ga", 0.1667, 0.1667, 0.4396], ["Ga", 0.3333, 0.5, 0.4396], ["Ga", 0.5, 0.8333, 0.4396], ["Ga", 0.5, 0.3333, 0.4396], ["Ga", 0.6667, 0.6667, 0.4396], ["Ga", 0.8333, 1.0, 0.4396], ["Ga", 0.6667, 0.1667, 0.4396], ["Ga", 0.8333, 0.5, 0.4396], ["Ga", 0.0, 0.8333, 0.4396], ["Ga", 1.0, 0.3333, 0.4396], ["N", 0.0, 0.5, 0.4257], ["N", 0.1667, 0.8333, 0.4257], ["N", 0.0, 0.0, 0.4257], ["N", 0.1667, 0.3333, 0.4257], ["N", 0.3333, 0.6667, 0.4257], ["N", 0.3333, 0.1667, 0.4257], ["N", 0.5, 0.5, 0.4257], ["N", 0.6667, 0.8333, 0.4257], ["N", 0.5, 0.0, 0.4257], ["N", 0.6667, 0.3333, 0.4257], ["N", 0.8333, 0.6667, 0.4257], ["N", 0.8333, 0.1667, 0.4257], ["Ga", 0.0, 0.5, 0.3832], ["Ga", 0.1667, 0.8333, 0.3832], ["Ga", 0.0, 0.0, 0.3832], ["Ga", 0.1667, 0.3333, 0.3832], ["Ga", 0.3333, 0.6667, 0.3832], ["Ga", 0.3333, 0.1667, 0.3832], ["Ga", 0.5, 0.5, 0.3832], ["Ga", 0.6667, 0.8333, 0.3832], ["Ga", 0.5, 0.0, 0.3832], ["Ga", 0.6667, 0.3333, 0.3832], ["Ga", 0.8333, 0.6667, 0.3832], ["Ga", 0.8333, 0.1667, 0.3832], ["N", 0.1667, 0.6667, 0.3694], ["N", 0.3333, 1.0, 0.3694], ["N", 0.1667, 0.1667, 0.3694], ["N", 0.3333, 0.5, 0.3694], ["N", 0.5, 0.8333, 0.3694], ["N", 0.5, 0.3333, 0.3694], ["N", 0.6667, 0.6667, 0.3694], ["N", 0.8333, 1.0, 0.3694], ["N", 0.6667, 0.1667, 0.3694], ["N", 0.8333, 0.5, 0.3694], ["N", 0.0, 0.8333, 0.3694], ["N", 1.0, 0.3333, 0.3694], ["H", 0.3333, 1.0, 0.3472], ["H", 0.1667, 0.1667, 0.3472], ["H", 0.3333, 0.5, 0.3472], ["H", 0.5, 0.8333, 0.3472], ["H", 0.6667, 0.6667, 0.3472], ["H", 0.6667, 0.1667, 0.3472], ["H", 0.8333, 0.5, 0.3472], ["H", 0.0, 0.8333, 0.3472], ["H", 1.0, 0.3333, 0.3472], ["Ga", 0.0004, 0.502, 0.0], ["Ga", 0.172, 0.834, 0.9996], ["Ga", 0.0011, 0.0001, 0.9978], ["Ga", 0.1666, 0.3338, 0.0002], ["Ga", 0.3358, 0.6675, 0.9994], ["Ga", 0.3316, 0.1647, 0.9988], ["Ga", 0.4993, 0.5018, 0.9998], ["Ga", 0.668, 0.8331, 0.0032], ["Ga", 0.4983, 0.9987, 0.0003], ["Ga", 0.6658, 0.3345, 0.0073], ["Ga", 0.8335, 0.6714, 0.9986], ["Ga", 0.8356, 0.1681, 0.0002], ["N", 0.1694, 0.6678, 0.0142], ["N", 0.3357, 0.002, 0.0142], ["N", 0.1649, 0.1653, 0.0137], ["N", 0.3326, 0.5009, 0.0145], ["N", 0.5003, 0.8335, 0.0147], ["N", 0.498, 0.333, 0.0141], ["N", 0.668, 0.6659, 0.0144], ["N", 0.8366, 0.0013, 0.0142], ["N", 0.6669, 0.1669, 0.0138], ["N", 0.8323, 0.5037, 0.0136], ["N", 0.0031, 0.8344, 0.0127], ["N", 0.9985, 0.3342, 0.0141], ["Ga", 0.1679, 0.6674, 0.0561], ["Ga", 0.3334, 0.0004, 0.0562], ["Ga", 0.1659, 0.1661, 0.0557], ["Ga", 0.3329, 0.5004, 0.0562], ["Ga", 0.4991, 0.8326, 0.0567], ["Ga", 0.4975, 0.333, 0.0568], ["Ga", 0.667, 0.6659, 0.0565], ["Ga", 0.8351, 0.0005, 0.0564], ["Ga", 0.6667, 0.1649, 0.057], ["Ga", 0.8353, 0.5026, 0.0568], ["Ga", 0.001, 0.8342, 0.0555], ["Ga", 0.0004, 0.3336, 0.0562], ["N", 0.0, 0.5, 0.0702], ["N", 0.1667, 0.8333, 0.0702], ["N", 0.0, 0.0, 0.0702], ["N", 0.1667, 0.3333, 0.0702], ["N", 0.3333, 0.6667, 0.0702], ["N", 0.3333, 0.1667, 0.0702], ["N", 0.5, 0.5, 0.0702], ["N", 0.6667, 0.8333, 0.0702], ["N", 0.5, 0.0, 0.0702], ["N", 0.6667, 0.3333, 0.0702], ["N", 0.8333, 0.6667, 0.0702], ["N", 0.8333, 0.1667, 0.0702], ["Ga", 0.0, 0.5, 0.1127], ["Ga", 0.1667, 0.8333, 0.1127], ["Ga", 0.0, 0.0, 0.1127], ["Ga", 0.1667, 0.3333, 0.1127], ["Ga", 0.3333, 0.6667, 0.1127], ["Ga", 0.3333, 0.1667, 0.1127], ["Ga", 0.5, 0.5, 0.1127], ["Ga", 0.6667, 0.8333, 0.1127], ["Ga", 0.5, 0.0, 0.1127], ["Ga", 0.6667, 0.3333, 0.1127], ["Ga", 0.8333, 0.6667, 0.1127], ["Ga", 0.8333, 0.1667, 0.1127], ["N", 0.1667, 0.6667, 0.1265], ["N", 0.3333, 1.0, 0.1265], ["N", 0.1667, 0.1667, 0.1265], ["N", 0.3333, 0.5, 0.1265], ["N", 0.5, 0.8333, 0.1265], ["N", 0.5, 0.3333, 0.1265], ["N", 0.6667, 0.6667, 0.1265], ["N", 0.8333, 1.0, 0.1265], ["N", 0.6667, 0.1667, 0.1265], ["N", 0.8333, 0.5, 0.1265], ["N", 0.0, 0.8333, 0.1265], ["N", 1.0, 0.3333, 0.1265], ["Ga", 0.1667, 0.6667, 0.169], ["Ga", 0.3333, 1.0, 0.169], ["Ga", 0.1667, 0.1667, 0.169], ["Ga", 0.3333, 0.5, 0.169], ["Ga", 0.5, 0.8333, 0.169], ["Ga", 0.5, 0.3333, 0.169], ["Ga", 0.6667, 0.6667, 0.169], ["Ga", 0.8333, 1.0, 0.169], ["Ga", 0.6667, 0.1667, 0.169], ["Ga", 0.8333, 0.5, 0.169], ["Ga", 0.0, 0.8333, 0.169], ["Ga", 1.0, 0.3333, 0.169], ["N", 0.0, 0.5, 0.1829], ["N", 0.1667, 0.8333, 0.1829], ["N", 0.0, 0.0, 0.1829], ["N", 0.1667, 0.3333, 0.1829], ["N", 0.3333, 0.6667, 0.1829], ["N", 0.3333, 0.1667, 0.1829], ["N", 0.5, 0.5, 0.1829], ["N", 0.6667, 0.8333, 0.1829], ["N", 0.5, 0.0, 0.1829], ["N", 0.6667, 0.3333, 0.1829], ["N", 0.8333, 0.6667, 0.1829], ["N", 0.8333, 0.1667, 0.1829], ["Ga", 0.0, 0.5, 0.2253], ["Ga", 0.1667, 0.8333, 0.2253], ["Ga", 0.0, 0.0, 0.2253], ["Ga", 0.1667, 0.3333, 0.2253], ["Ga", 0.3333, 0.6667, 0.2253], ["Ga", 0.3333, 0.1667, 0.2253], ["Ga", 0.5, 0.5, 0.2253], ["Ga", 0.6667, 0.8333, 0.2253], ["Ga", 0.5, 0.0, 0.2253], ["Ga", 0.6667, 0.3333, 0.2253], ["Ga", 0.8333, 0.6667, 0.2253], ["Ga", 0.8333, 0.1667, 0.2253], ["N", 0.1667, 0.6667, 0.2392], ["N", 0.3333, 1.0, 0.2392], ["N", 0.1667, 0.1667, 0.2392], ["N", 0.3333, 0.5, 0.2392], ["N", 0.5, 0.8333, 0.2392], ["N", 0.5, 0.3333, 0.2392], ["N", 0.6667, 0.6667, 0.2392], ["N", 0.8333, 1.0, 0.2392], ["N", 0.6667, 0.1667, 0.2392], ["N", 0.8333, 0.5, 0.2392], ["N", 0.0, 0.8333, 0.2392], ["N", 1.0, 0.3333, 0.2392], ["H", 0.3333, 1.0, 0.2613], ["H", 0.1667, 0.1667, 0.2613], ["H", 0.3333, 0.5, 0.2613], ["H", 0.5, 0.8333, 0.2613], ["H", 0.6667, 0.6667, 0.2613], ["H", 0.6667, 0.1667, 0.2613], ["H", 0.8333, 0.5, 0.2613], ["H", 0.0, 0.8333, 0.2613], ["H", 1.0, 0.3333, 0.2613], ["O", 0.3975, 0.1002, 0.7674], ["Ti", 0.8514, 0.8266, 0.9313], ["Ti", 0.9856, 0.3052, 0.6738], ["O", 0.4638, 0.9624, 0.8495], ["Mg", 0.9743, 0.6396, 0.9356], ["O", 0.9582, 0.1611, 0.6964], ["O", 0.3179, 0.9622, 0.9098], ["O", 0.1618, 0.5042, 0.6942], ["O", 0.6942, 0.3844, 0.6465], ["O", 0.8576, 0.178, 0.6473], ["O", 0.1503, 0.2949, 0.852], ["O", 0.0869, 0.7938, 0.8115], ["O", 0.8446, 0.6941, 0.9583], ["Mg", 0.9417, 0.1812, 0.846], ["Mg", 0.1471, 0.8195, 0.8865], ["Ti", 0.569, 0.5792, 0.8784], ["Ti", 0.6225, 0.6563, 0.6781], ["O", 0.463, 0.616, 0.6962], ["Ti", 0.7744, 0.8893, 0.8323], ["Ti", 0.6628, 0.1932, 0.7117], ["O", 0.6742, 0.5075, 0.8783], ["Ti", 0.2215, 0.3559, 0.889], ["O", 0.8895, 0.4933, 0.9015], ["O", 0.6701, 0.8322, 0.9625], ["O", 0.7287, 0.8372, 0.6994], ["O", 0.0048, 0.5692, 0.7552], ["O", 0.66, 0.1626, 0.7993], ["Mg", 0.1586, 0.509, 0.9444], ["O", 0.0985, 0.5088, 0.8104], ["O", 0.074, 0.6559, 0.8602], ["Mg", 0.6628, 0.8959, 0.8859], ["Mg", 0.5078, 0.6591, 0.9387], ["Mg", 0.2572, 0.9198, 0.7858], ["O", 0.4659, 0.9864, 0.6466], ["O", 0.996, 0.5005, 0.6502], ["O", 0.6756, 0.7152, 0.9112], ["O", 0.324, 0.1683, 0.9598], ["O", 0.5338, 0.3666, 0.7962], ["O", 0.2706, 0.3691, 0.7971], ["Ti", 0.0751, 0.9473, 0.8312], ["Ti", 0.7653, 0.7782, 0.7724], ["Mg", 0.4841, 0.8428, 0.6673], ["O", 0.6505, 0.3015, 0.7427], ["O", 0.8123, 0.9945, 0.9162], ["O", 0.9979, 0.826, 0.9131], ["Ti", 0.4652, 0.4772, 0.8051], ["Ti", 0.5777, 0.998, 0.8212], ["Mg", 0.2828, 0.0606, 0.7309], ["O", 0.8635, 0.8279, 0.8066], ["O", 0.652, 0.7539, 0.8566], ["O", 0.1969, 0.0005, 0.6912], ["O", 0.0145, 0.6633, 0.695], ["Ti", 0.4554, 0.745, 0.7826], ["O", 0.9721, 0.9636, 0.651], ["O", 0.3168, 0.7868, 0.695], ["O", 0.2853, 0.6076, 0.7607], ["Ti", 0.0992, 0.4899, 0.7682], ["Ti", 0.2352, 0.4804, 0.8322], ["O", 0.2023, 0.9763, 0.8584], ["O", 0.2341, 0.5413, 0.8675], ["Ti", 0.6747, 0.933, 0.7246], ["O", 0.1489, 0.1354, 0.7487], ["O", 0.6465, 0.8838, 0.8013], ["O", 0.8258, 0.5028, 0.8312], ["O", 0.085, 0.3783, 0.9094], ["Ti", 0.6706, 0.9785, 0.9438], ["O", 0.1712, 0.0746, 0.8045], ["Mg", 0.8299, 0.1442, 0.7748], ["Ti", 0.758, 0.4002, 0.8676], ["Ti", 0.1228, 0.1953, 0.7833], ["Mg", 0.1834, 0.0096, 0.9372], ["O", 0.4887, 0.5006, 0.9611], ["O", 0.3553, 0.1686, 0.6466], ["O", 0.8187, 0.3348, 0.6927], ["O", 0.5016, 0.528, 0.6484], ["O", 0.5087, 0.9808, 0.9605], ["O", 0.4705, 0.127, 0.7017], ["Ti", 0.0262, 0.854, 0.6728], ["Ti", 0.3352, 0.8371, 0.934], ["O", 0.9228, 0.3555, 0.861], ["Ti", 0.5664, 0.2382, 0.7765], ["O", 0.9544, 0.1327, 0.8042], ["O", 0.7339, 0.0276, 0.8486], ["O", 0.7151, 0.11, 0.7409], ["O", 0.1459, 0.3404, 0.6499], ["Mg", 0.3199, 0.4974, 0.6661], ["O", 0.0024, 0.5166, 0.9614], ["O", 0.2038, 0.8514, 0.9599], ["O", 0.606, 0.2415, 0.8707], ["O", 0.9962, 0.995, 0.9567], ["O", 0.645, 0.8224, 0.6488], ["O", 0.9615, 0.8495, 0.7093], ["O", 0.1589, 0.8621, 0.7481], ["O", 0.8731, 0.6801, 0.6494], ["Mg", 0.3364, 0.3351, 0.9431], ["O", 0.8439, 0.6949, 0.7554], ["O", 0.7021, 0.5537, 0.6917], ["O", 0.0264, 0.3058, 0.7628], ["O", 0.3407, 0.6724, 0.9585], ["O", 0.4041, 0.4859, 0.9045], ["O", 0.1726, 0.8385, 0.6498], ["O", 0.4117, 0.8739, 0.7946], ["Mg", 0.8086, 0.996, 0.6678], ["O", 0.1888, 0.208, 0.911], ["Ti", 0.3563, 0.041, 0.6691], ["Mg", 0.989, 0.0341, 0.7226], ["Mg", 0.4123, 0.0726, 0.8731], ["Ti", 0.0409, 0.4946, 0.8851], ["O", 0.4473, 0.4758, 0.8452], ["Mg", 0.3467, 0.6605, 0.7207], ["Ti", 0.8146, 0.5011, 0.6717], ["O", 0.82, 0.143, 0.9604], ["O", 0.8235, 0.9501, 0.7522], ["O", 0.315, 0.663, 0.6475], ["O", 0.5781, 0.6365, 0.7811], ["O", 0.6388, 0.0121, 0.6923], ["O", 0.9454, 0.9818, 0.852], ["Mg", 0.0012, 0.1723, 0.9369], ["Ti", 0.1667, 0.6537, 0.6751], ["O", 0.5199, 0.805, 0.7432], ["Ti", 0.0076, 0.6118, 0.8241], ["Ti", 0.0011, 0.7241, 0.734], ["O", 0.1623, 0.3379, 0.9605], ["O", 0.387, 0.6252, 0.8144], ["O", 0.5201, 0.8604, 0.916], ["O", 0.1736, 0.679, 0.9152]]}, "structure_after_r2scan": {"lattice_angstrom": [[9.567, 5.524, 0.0], [-9.567, 5.524, 0.0], [0.0, 0.0, 46.105]], "sites_fractional": [["Ga", 0.9989, 0.5001, 0.6094], ["Ga", 0.1682, 0.8339, 0.6085], ["Ga", 0.9977, 0.9961, 0.6103], ["Ga", 0.1617, 0.3317, 0.6096], ["Ga", 0.3298, 0.665, 0.6074], ["Ga", 0.335, 0.1681, 0.6075], ["Ga", 0.5029, 0.5023, 0.609], ["Ga", 0.663, 0.8288, 0.6085], ["Ga", 0.4965, 0.9993, 0.6073], ["Ga", 0.6678, 0.3376, 0.608], ["Ga", 0.8392, 0.6682, 0.6091], ["Ga", 0.8343, 0.1693, 0.6075], ["N", 0.1642, 0.6663, 0.5944], ["N", 0.3312, 0.9999, 0.5934], ["N", 0.1636, 0.1652, 0.5962], ["N", 0.3318, 0.4972, 0.5951], ["N", 0.4986, 0.832, 0.5943], ["N", 0.5008, 0.336, 0.5944], ["N", 0.6712, 0.6671, 0.5949], ["N", 0.8322, 0.9987, 0.5955], ["N", 0.6657, 0.1679, 0.5952], ["N", 0.8359, 0.5021, 0.594], ["N", 0.0026, 0.8354, 0.5947], ["N", 0.9999, 0.3356, 0.5942], ["Ga", 0.1658, 0.6666, 0.5523], ["Ga", 0.3326, 0.9996, 0.5518], ["Ga", 0.1657, 0.1663, 0.5531], ["Ga", 0.333, 0.4992, 0.5527], ["Ga", 0.4999, 0.8331, 0.5522], ["Ga", 0.5004, 0.3342, 0.5523], ["Ga", 0.6677, 0.6666, 0.5526], ["Ga", 0.8335, 0.9995, 0.5528], ["Ga", 0.6666, 0.1671, 0.5525], ["Ga", 0.8343, 0.5009, 0.5523], ["Ga", 0.0004, 0.8337, 0.5526], ["Ga", 0.0006, 0.3345, 0.5523], ["N", 0.0, 0.5, 0.5383], ["N", 0.1667, 0.8333, 0.5383], ["N", 0.0, 0.0, 0.5383], ["N", 0.1667, 0.3333, 0.5383], ["N", 0.3333, 0.6667, 0.5383], ["N", 0.3333, 0.1667, 0.5383], ["N", 0.5, 0.5, 0.5383], ["N", 0.6667, 0.8333, 0.5383], ["N", 0.5, 0.0, 0.5383], ["N", 0.6667, 0.3333, 0.5383], ["N", 0.8333, 0.6667, 0.5383], ["N", 0.8333, 0.1667, 0.5383], ["Ga", 0.0, 0.5, 0.4959], ["Ga", 0.1667, 0.8333, 0.4959], ["Ga", 0.0, 0.0, 0.4959], ["Ga", 0.1667, 0.3333, 0.4959], ["Ga", 0.3333, 0.6667, 0.4959], ["Ga", 0.3333, 0.1667, 0.4959], ["Ga", 0.5, 0.5, 0.4959], ["Ga", 0.6667, 0.8333, 0.4959], ["Ga", 0.5, 0.0, 0.4959], ["Ga", 0.6667, 0.3333, 0.4959], ["Ga", 0.8333, 0.6667, 0.4959], ["Ga", 0.8333, 0.1667, 0.4959], ["N", 0.1667, 0.6667, 0.482], ["N", 0.3333, 1.0, 0.482], ["N", 0.1667, 0.1667, 0.482], ["N", 0.3333, 0.5, 0.482], ["N", 0.5, 0.8333, 0.482], ["N", 0.5, 0.3333, 0.482], ["N", 0.6667, 0.6667, 0.482], ["N", 0.8333, 1.0, 0.482], ["N", 0.6667, 0.1667, 0.482], ["N", 0.8333, 0.5, 0.482], ["N", 0.0, 0.8333, 0.482], ["N", 1.0, 0.3333, 0.482], ["Ga", 0.1667, 0.6667, 0.4396], ["Ga", 0.3333, 1.0, 0.4396], ["Ga", 0.1667, 0.1667, 0.4396], ["Ga", 0.3333, 0.5, 0.4396], ["Ga", 0.5, 0.8333, 0.4396], ["Ga", 0.5, 0.3333, 0.4396], ["Ga", 0.6667, 0.6667, 0.4396], ["Ga", 0.8333, 1.0, 0.4396], ["Ga", 0.6667, 0.1667, 0.4396], ["Ga", 0.8333, 0.5, 0.4396], ["Ga", 0.0, 0.8333, 0.4396], ["Ga", 1.0, 0.3333, 0.4396], ["N", 0.0, 0.5, 0.4257], ["N", 0.1667, 0.8333, 0.4257], ["N", 0.0, 0.0, 0.4257], ["N", 0.1667, 0.3333, 0.4257], ["N", 0.3333, 0.6667, 0.4257], ["N", 0.3333, 0.1667, 0.4257], ["N", 0.5, 0.5, 0.4257], ["N", 0.6667, 0.8333, 0.4257], ["N", 0.5, 0.0, 0.4257], ["N", 0.6667, 0.3333, 0.4257], ["N", 0.8333, 0.6667, 0.4257], ["N", 0.8333, 0.1667, 0.4257], ["Ga", 0.0, 0.5, 0.3832], ["Ga", 0.1667, 0.8333, 0.3832], ["Ga", 0.0, 0.0, 0.3832], ["Ga", 0.1667, 0.3333, 0.3832], ["Ga", 0.3333, 0.6667, 0.3832], ["Ga", 0.3333, 0.1667, 0.3832], ["Ga", 0.5, 0.5, 0.3832], ["Ga", 0.6667, 0.8333, 0.3832], ["Ga", 0.5, 0.0, 0.3832], ["Ga", 0.6667, 0.3333, 0.3832], ["Ga", 0.8333, 0.6667, 0.3832], ["Ga", 0.8333, 0.1667, 0.3832], ["N", 0.1667, 0.6667, 0.3694], ["N", 0.3333, 1.0, 0.3694], ["N", 0.1667, 0.1667, 0.3694], ["N", 0.3333, 0.5, 0.3694], ["N", 0.5, 0.8333, 0.3694], ["N", 0.5, 0.3333, 0.3694], ["N", 0.6667, 0.6667, 0.3694], ["N", 0.8333, 1.0, 0.3694], ["N", 0.6667, 0.1667, 0.3694], ["N", 0.8333, 0.5, 0.3694], ["N", 0.0, 0.8333, 0.3694], ["N", 1.0, 0.3333, 0.3694], ["H", 0.3333, 1.0, 0.3472], ["H", 0.1667, 0.1667, 0.3472], ["H", 0.3333, 0.5, 0.3472], ["H", 0.5, 0.8333, 0.3472], ["H", 0.6667, 0.6667, 0.3472], ["H", 0.6667, 0.1667, 0.3472], ["H", 0.8333, 0.5, 0.3472], ["H", 0.0, 0.8333, 0.3472], ["H", 1.0, 0.3333, 0.3472], ["Ga", 0.0005, 0.4999, 0.0002], ["Ga", 0.1707, 0.8325, 0.9992], ["Ga", 0.9992, 0.999, 0.9972], ["Ga", 0.167, 0.3334, 0.0004], ["Ga", 0.3343, 0.6662, 0.9996], ["Ga", 0.3307, 0.1632, 0.9985], ["Ga", 0.499, 0.5015, 0.9995], ["Ga", 0.6689, 0.8335, 0.0013], ["Ga", 0.4976, 0.9975, 0.9991], ["Ga", 0.6653, 0.3334, 0.007], ["Ga", 0.8339, 0.6683, 1.0], ["Ga", 0.8357, 0.1667, 0.0001], ["N", 0.1684, 0.667, 0.0143], ["N", 0.3356, 0.0007, 0.0138], ["N", 0.1638, 0.1636, 0.0134], ["N", 0.3328, 0.5004, 0.0146], ["N", 0.5015, 0.8334, 0.0139], ["N", 0.4976, 0.3324, 0.0138], ["N", 0.668, 0.6665, 0.014], ["N", 0.8359, 0.9998, 0.014], ["N", 0.6663, 0.1654, 0.0133], ["N", 0.8327, 0.5014, 0.0141], ["N", 0.0027, 0.8346, 0.0127], ["N", 0.9985, 0.3324, 0.0143], ["Ga", 0.1677, 0.6674, 0.0561], ["Ga", 0.3335, 0.0001, 0.0559], ["Ga", 0.1655, 0.1657, 0.0556], ["Ga", 0.3328, 0.5003, 0.0562], ["Ga", 0.4996, 0.8328, 0.0561], ["Ga", 0.4973, 0.333, 0.0566], ["Ga", 0.6667, 0.6665, 0.0562], ["Ga", 0.8347, 0.9999, 0.0561], ["Ga", 0.6665, 0.1644, 0.0567], ["Ga", 0.8352, 0.5021, 0.057], ["Ga", 0.0013, 0.8348, 0.0555], ["Ga", 0.0003, 0.3333, 0.0562], ["N", 0.0, 0.5, 0.0702], ["N", 0.1667, 0.8333, 0.0702], ["N", 0.0, 0.0, 0.0702], ["N", 0.1667, 0.3333, 0.0702], ["N", 0.3333, 0.6667, 0.0702], ["N", 0.3333, 0.1667, 0.0702], ["N", 0.5, 0.5, 0.0702], ["N", 0.6667, 0.8333, 0.0702], ["N", 0.5, 0.0, 0.0702], ["N", 0.6667, 0.3333, 0.0702], ["N", 0.8333, 0.6667, 0.0702], ["N", 0.8333, 0.1667, 0.0702], ["Ga", 0.0, 0.5, 0.1127], ["Ga", 0.1667, 0.8333, 0.1127], ["Ga", 0.0, 0.0, 0.1127], ["Ga", 0.1667, 0.3333, 0.1127], ["Ga", 0.3333, 0.6667, 0.1127], ["Ga", 0.3333, 0.1667, 0.1127], ["Ga", 0.5, 0.5, 0.1127], ["Ga", 0.6667, 0.8333, 0.1127], ["Ga", 0.5, 0.0, 0.1127], ["Ga", 0.6667, 0.3333, 0.1127], ["Ga", 0.8333, 0.6667, 0.1127], ["Ga", 0.8333, 0.1667, 0.1127], ["N", 0.1667, 0.6667, 0.1265], ["N", 0.3333, 1.0, 0.1265], ["N", 0.1667, 0.1667, 0.1265], ["N", 0.3333, 0.5, 0.1265], ["N", 0.5, 0.8333, 0.1265], ["N", 0.5, 0.3333, 0.1265], ["N", 0.6667, 0.6667, 0.1265], ["N", 0.8333, 1.0, 0.1265], ["N", 0.6667, 0.1667, 0.1265], ["N", 0.8333, 0.5, 0.1265], ["N", 0.0, 0.8333, 0.1265], ["N", 1.0, 0.3333, 0.1265], ["Ga", 0.1667, 0.6667, 0.169], ["Ga", 0.3333, 1.0, 0.169], ["Ga", 0.1667, 0.1667, 0.169], ["Ga", 0.3333, 0.5, 0.169], ["Ga", 0.5, 0.8333, 0.169], ["Ga", 0.5, 0.3333, 0.169], ["Ga", 0.6667, 0.6667, 0.169], ["Ga", 0.8333, 1.0, 0.169], ["Ga", 0.6667, 0.1667, 0.169], ["Ga", 0.8333, 0.5, 0.169], ["Ga", 0.0, 0.8333, 0.169], ["Ga", 1.0, 0.3333, 0.169], ["N", 0.0, 0.5, 0.1829], ["N", 0.1667, 0.8333, 0.1829], ["N", 0.0, 0.0, 0.1829], ["N", 0.1667, 0.3333, 0.1829], ["N", 0.3333, 0.6667, 0.1829], ["N", 0.3333, 0.1667, 0.1829], ["N", 0.5, 0.5, 0.1829], ["N", 0.6667, 0.8333, 0.1829], ["N", 0.5, 0.0, 0.1829], ["N", 0.6667, 0.3333, 0.1829], ["N", 0.8333, 0.6667, 0.1829], ["N", 0.8333, 0.1667, 0.1829], ["Ga", 0.0, 0.5, 0.2253], ["Ga", 0.1667, 0.8333, 0.2253], ["Ga", 0.0, 0.0, 0.2253], ["Ga", 0.1667, 0.3333, 0.2253], ["Ga", 0.3333, 0.6667, 0.2253], ["Ga", 0.3333, 0.1667, 0.2253], ["Ga", 0.5, 0.5, 0.2253], ["Ga", 0.6667, 0.8333, 0.2253], ["Ga", 0.5, 0.0, 0.2253], ["Ga", 0.6667, 0.3333, 0.2253], ["Ga", 0.8333, 0.6667, 0.2253], ["Ga", 0.8333, 0.1667, 0.2253], ["N", 0.1667, 0.6667, 0.2392], ["N", 0.3333, 1.0, 0.2392], ["N", 0.1667, 0.1667, 0.2392], ["N", 0.3333, 0.5, 0.2392], ["N", 0.5, 0.8333, 0.2392], ["N", 0.5, 0.3333, 0.2392], ["N", 0.6667, 0.6667, 0.2392], ["N", 0.8333, 1.0, 0.2392], ["N", 0.6667, 0.1667, 0.2392], ["N", 0.8333, 0.5, 0.2392], ["N", 0.0, 0.8333, 0.2392], ["N", 1.0, 0.3333, 0.2392], ["H", 0.3333, 1.0, 0.2613], ["H", 0.1667, 0.1667, 0.2613], ["H", 0.3333, 0.5, 0.2613], ["H", 0.5, 0.8333, 0.2613], ["H", 0.6667, 0.6667, 0.2613], ["H", 0.6667, 0.1667, 0.2613], ["H", 0.8333, 0.5, 0.2613], ["H", 0.0, 0.8333, 0.2613], ["H", 1.0, 0.3333, 0.2613], ["O", 0.3995, 0.0985, 0.7669], ["Ti", 0.8485, 0.805, 0.9339], ["Ti", 0.9869, 0.3023, 0.6736], ["O", 0.4856, 0.9599, 0.8535], ["Mg", 0.9854, 0.6384, 0.9364], ["O", 0.9601, 0.1579, 0.6962], ["O", 0.3138, 0.9554, 0.9093], ["O", 0.1652, 0.5033, 0.6943], ["O", 0.6957, 0.3834, 0.6466], ["O", 0.8596, 0.1761, 0.6471], ["O", 0.156, 0.2934, 0.8517], ["O", 0.0809, 0.7862, 0.8108], ["O", 0.8461, 0.6788, 0.9596], ["Mg", 0.9479, 0.1837, 0.845], ["Mg", 0.143, 0.8121, 0.8864], ["Ti", 0.5743, 0.5871, 0.8788], ["Ti", 0.6263, 0.6579, 0.6775], ["O", 0.4676, 0.625, 0.6953], ["Ti", 0.7745, 0.8894, 0.8351], ["Ti", 0.6654, 0.1902, 0.7109], ["O", 0.6859, 0.5225, 0.8743], ["Ti", 0.2247, 0.3571, 0.8885], ["O", 0.8852, 0.4879, 0.9013], ["O", 0.6793, 0.8371, 0.9603], ["O", 0.7345, 0.8393, 0.6995], ["O", 0.0071, 0.5647, 0.7543], ["O", 0.6593, 0.1582, 0.798], ["Mg", 0.1593, 0.5062, 0.9441], ["O", 0.0993, 0.5037, 0.8098], ["O", 0.0701, 0.6498, 0.8598], ["Mg", 0.6097, 0.9191, 0.8799], ["Mg", 0.5081, 0.6625, 0.9382], ["Mg", 0.2545, 0.9204, 0.7857], ["O", 0.4665, 0.9808, 0.6464], ["O", 0.9981, 0.5007, 0.65], ["O", 0.683, 0.7042, 0.9134], ["O", 0.3197, 0.1642, 0.9596], ["O", 0.5385, 0.3664, 0.7961], ["O", 0.2774, 0.3672, 0.7973], ["Ti", 0.0733, 0.9404, 0.8307], ["Ti", 0.7664, 0.7772, 0.7733], ["Mg", 0.4849, 0.8373, 0.6673], ["O", 0.6502, 0.2984, 0.7417], ["O", 0.7659, 0.0195, 0.9092], ["O", 0.9966, 0.816, 0.9139], ["Ti", 0.4705, 0.4767, 0.8053], ["Ti", 0.5787, 0.9958, 0.8194], ["Mg", 0.2869, 0.0568, 0.7302], ["O", 0.8545, 0.8201, 0.8086], ["O", 0.6404, 0.7652, 0.86], ["O", 0.1984, 0.9959, 0.6909], ["O", 0.0152, 0.6609, 0.6947], ["Ti", 0.4566, 0.7448, 0.7826], ["O", 0.9743, 0.9608, 0.6509], ["O", 0.3169, 0.786, 0.6946], ["O", 0.2881, 0.607, 0.7607], ["Ti", 0.1016, 0.4869, 0.7675], ["Ti", 0.2385, 0.4799, 0.8319], ["O", 0.2044, 0.9673, 0.8572], ["O", 0.2324, 0.537, 0.8674], ["Ti", 0.6769, 0.932, 0.7244], ["O", 0.1519, 0.1313, 0.7482], ["O", 0.6435, 0.8807, 0.8018], ["O", 0.8248, 0.4923, 0.8297], ["O", 0.0845, 0.3745, 0.9093], ["Ti", 0.6719, 0.9861, 0.942], ["O", 0.1716, 0.0646, 0.8036], ["Mg", 0.8392, 0.1403, 0.7736], ["Ti", 0.7573, 0.4009, 0.8671], ["Ti", 0.13, 0.1946, 0.7828], ["Mg", 0.182, 0.0019, 0.9371], ["O", 0.4871, 0.5017, 0.9608], ["O", 0.3577, 0.1649, 0.6466], ["O", 0.8215, 0.3325, 0.6922], ["O", 0.5044, 0.5284, 0.6483], ["O", 0.5056, 0.9822, 0.959], ["O", 0.4721, 0.1224, 0.7013], ["Ti", 0.0289, 0.8515, 0.6726], ["Ti", 0.3346, 0.8296, 0.9333], ["O", 0.9221, 0.3519, 0.8604], ["Ti", 0.5682, 0.2372, 0.7755], ["O", 0.9643, 0.1337, 0.8035], ["O", 0.744, 0.0377, 0.8449], ["O", 0.7242, 0.1115, 0.7399], ["O", 0.1475, 0.3401, 0.6498], ["Mg", 0.3221, 0.497, 0.6662], ["O", 0.0008, 0.5066, 0.9616], ["O", 0.1923, 0.8413, 0.9596], ["O", 0.6017, 0.244, 0.8707], ["O", 0.9875, 0.9893, 0.9555], ["O", 0.6492, 0.8221, 0.6487], ["O", 0.9635, 0.8461, 0.7095], ["O", 0.1621, 0.8587, 0.7476], ["O", 0.8736, 0.678, 0.6491], ["Mg", 0.337, 0.3337, 0.9429], ["O", 0.8495, 0.6972, 0.7567], ["O", 0.704, 0.5544, 0.6915], ["O", 0.0343, 0.3033, 0.7621], ["O", 0.337, 0.6688, 0.9591], ["O", 0.4072, 0.486, 0.904], ["O", 0.1733, 0.836, 0.6494], ["O", 0.4116, 0.8756, 0.7957], ["Mg", 0.8131, 0.9949, 0.6677], ["O", 0.1892, 0.2088, 0.911], ["Ti", 0.3578, 0.0361, 0.6687], ["Mg", 0.9894, 0.0301, 0.7228], ["Mg", 0.4103, 0.0665, 0.8726], ["Ti", 0.0364, 0.4889, 0.885], ["O", 0.453, 0.4814, 0.8452], ["Mg", 0.3487, 0.6622, 0.7207], ["Ti", 0.8163, 0.5012, 0.6715], ["O", 0.8241, 0.1393, 0.9605], ["O", 0.8255, 0.9489, 0.7529], ["O", 0.3156, 0.6604, 0.6473], ["O", 0.5771, 0.6364, 0.7807], ["O", 0.6386, 0.0085, 0.6921], ["O", 0.9486, 0.9792, 0.8525], ["Mg", 0.0081, 0.1817, 0.9368], ["Ti", 0.1674, 0.6503, 0.6748], ["O", 0.5209, 0.8068, 0.7436], ["Ti", 0.0064, 0.6045, 0.8235], ["Ti", 0.0026, 0.7229, 0.7338], ["O", 0.1645, 0.3375, 0.9607], ["O", 0.3871, 0.6253, 0.8142], ["O", 0.4945, 0.8341, 0.9161], ["O", 0.1695, 0.6708, 0.9149]]}, "definitions": "The barrier for holes is the channel's valence edge less the insulator's, and that for electrons is the insulator's conduction edge less the channel's. By our own rule, the glass's valence edge passes over one filled level for every 20 anions, which in oxides usually puts it 0.2 to 0.7 eV under the highest, and with nitrogen can put it further. Its conduction edge passes over up to as many empty levels that are spread over fewer than ten atoms.", "notes_on_the_results": {"known_limit": "Against 12 measured cases on GaN and SiC, ten of this method's conduction edges were within about 0.8 eV, as often high as low. MgO's was about 3 eV too low, and that of an oxide of Al and Ti 1.5 eV too high. So a change in the barrier for electrons between insulators was no better than predicting none. "}, "run_times": ["r²SCAN and HSE06 on the channel's crystal (4 atoms): 11 s on 16 vCPUs (Intel Xeon).", "melt, quench and vibrations of the glass with PET-MAD, 6 runs (112 atoms): 1,407 to 3,600 s each on 4 vCPUs (AMD EPYC, Intel Xeon).", "r²SCAN relaxation of the glass in the DFT code, 6 runs (112 atoms): 219 to 742 s each on 16 vCPUs (AMD EPYC, Intel Xeon).", "levels of the glass in the DFT code, once with HSE06 and twice with dielectric-dependent PBE0, 6 runs (112 atoms): 302 to 437 s each on 16 vCPUs (AMD EPYC).", "melt and quench of the insulator on the channel with PET-MAD, 10 runs (294 atoms): 836 to 1,898 s each on 16 vCPUs (AMD EPYC, Intel Xeon).", "r²SCAN relaxation of the stack in the DFT code, 10 runs (384 atoms): 339 to 1,080 s each on 16 vCPUs (AMD EPYC, Intel Xeon)."]}